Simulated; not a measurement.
{"property": "binding energies and charge levels of a defect pair", "host": "Hf₀.₅Zr₀.₅O₂ in hafnia's polar orthorhombic form, with Hf and Zr in alternate (001) planes", "formula": "HfZrO4", "space_group": "Pc", "defect": "Sc on a site of Hf next to Y on a site of Hf", "symbol": "Sc_Hf–Y_Hf", "method": "The defects' values and the gaps are calculated by DFT, and not measured. The main ones are the hybrid HSE06's, with PBE0's and r²SCAN's beside them where those were obtained. The program is the DFT code, a plane-wave PAW code, at 420 eV, with one mean-value k-point in each supercell. In every functional the cell is held at r²SCAN's lattice, and the host's sites and the distances between them are r²SCAN's. At each charge r²SCAN relaxed many starts in the small cell (sites, bonds made or broken, spins and random moves), and the best of those in the main cell. HSE06 then relaxed the best few at the charges that might be stable, with further starts where a carrier might settle on one atom. PBE0, whose gap is wider, relaxed HSE06's lowest states again. Charged cells have Kumagai and Oba's correction (Phys. Rev. B 89, 195205), by our own code, with the static permittivity. Band edges are the perfect crystal's in the same functional, a hybrid's from a coarse mesh plus r²SCAN's change to a fine one, and they aren't shifted to the measured gap. As a check of the size, r²SCAN's lowest structures were relaxed again in the large cell. There is no spin–orbit coupling, dispersion term or vibrational energy. Each run's spin is collinear and fixed. Open shells with no net spin were tried only on dangling bonds in a covalent crystal, or where some moments had turned over by themselves. Holes on separate anions were mostly tried only with parallel spins, so their net spin is undecided.", "known_error": "Against 60 measured levels of pairs, most of them in Si and none a deep one in an oxide, this method's HSE06 missed by 0.09 eV on average and by at most 0.42, so close levels or spins may be in the wrong order, and 14 of the 60 came out metastable or at or beyond a band's edge. Against 18 measured binding energies HSE06 missed by 0.21 eV on average and by at most 0.74, nearly always binding too strongly. Other functionals' values weren't checked against measurements. Levels in wide-gap oxides and nitrides are probably less sure, since they move with the share of exact exchange. The large cell moved about 95% of r²SCAN's levels and bindings by 0.09 eV or less, though it tends to move a layered host's further. Searching 61 defects again, with three times the random moves, found a lower state in HSE06 for 5 of them, by 0.2 to 0.5 eV, and at 7 of 183 stable charges.", "definitions": "The two parts are nearest neighbours of their kinds of site, and an interstitial lies beside its partner or on an atom beside it. A binding energy is the separate parts' energy less the pair's, so it's positive where they attract. At a fixed charge the parts share it in the cheapest way that their counted states allow, which may leave a hole (h⁺) or an electron (e⁻) to the crystal. At a given Fermi level each has its own stable charge, and electrons come and go at that level. A neutral defect is the lowest of its neutral state and its charged ones with their carriers given to the crystal, at the band's edge or self-trapped. Each charge has the lowest sites, shape and spin that were found for it, so a level may join states on unlike sites. Levels are thermodynamic. Stable charges, structures and unlabelled values are HSE06's. A level at or just beyond an edge is of a localised state, and may lie inside the real gap, above all where HSE06's is too narrow. Another functional's values are for the same charges, from its own valence band, and may lie outside its own gap. They're left out where no such state was obtained in it, or its lowest isn't counted. A state isn't counted if a carrier has over 30% of its weight spread on the far half of the atoms, so shallow, hydrogen-like levels are missing, and such a donor or acceptor shows as charged across the gap. Nor is one in which the host breaks down at an extreme charge, by joining its anions with more holes than the parts bring or by further atoms leaving their sites, though most that have a milder charge's shape do count, as do most pairs with v_O at +2. Such states weren't searched in full. A state's energy is its cell's less the perfect cell's, with its electrons exchanged at the valence band's top and no reservoir for its atoms. Its nearest atoms are in Å from its middle. An atom's moment is the spin in its share of the cell, which can be a neighbour's dangling bond's. A small v is a vacancy.", "notes_with_values_in_HSE06_unless_they_name_another_method": ["At charges of +5 and above the search is much less sure in this polar host. In HSE06, like defects in polar HfO₂ and Hf₀.₅Zr₀.₅O₂ differed there by up to 2 eV.", "Some of these results are doubtful; see the notes after them."], "band_gap_eV": {"HSE06": 5.58, "PBE0": 6.35, "r2SCAN": 4.47}, "binding_energies": {"at_fixed_charge": [{"reaction": "Sc_Hf(+1) + Y_Hf(+1) → Sc_Hf–Y_Hf(+2)", "doubt": "Undecided, since in HSE06 it would move by -0.4 eV with the rearranged states that aren't counted.", "binding_eV": {"HSE06": 0.63, "PBE0": 0.63, "r2SCAN": 0.11, "r2SCAN_in_the_large_cell": 0.01}}, {"reaction": "Sc_Hf(+1) + Y_Hf(0) → Sc_Hf–Y_Hf(+1)", "doubt": "Undecided, since in HSE06 it would move by -0.9 eV with the rearranged states that aren't counted.", "binding_eV": {"HSE06": 0.67, "PBE0": 0.66, "r2SCAN": 0.12, "r2SCAN_in_the_large_cell": 0.11}}, {"reaction": "Sc_Hf(0) + Y_Hf(0) → Sc_Hf–Y_Hf(0)", "doubt": "Undecided, since in HSE06 it would move by -0.8 eV with the rearranged states that aren't counted.", "binding_eV": {"HSE06": 0.56, "PBE0": 0.56, "r2SCAN": 0.06, "r2SCAN_in_the_large_cell": 0.07}}, {"reaction": "Sc_Hf(-1) + Y_Hf(-1) → Sc_Hf–Y_Hf(-2)", "binding_eV": {"HSE06": -0.14, "PBE0": -0.14, "r2SCAN": -0.14, "r2SCAN_in_the_large_cell": -0.15}}], "by_fermi_level_in_HSE06": [{"fermi_level": "the host's own trapped hole's", "reaction": "Sc_Hf(+1) + Y_Hf(+1) → Sc_Hf–Y_Hf(+2)", "doubt": "Undecided, since in HSE06 it would move by -0.4 eV with the rearranged states that aren't counted.", "binding_eV": {"HSE06": 0.63}}, {"fermi_level": "mid-gap", "reaction": "Sc_Hf(-1) + Y_Hf(-1) → Sc_Hf–Y_Hf(-2)", "binding_eV": {"HSE06": -0.14}}, {"fermi_level": "the conduction band's bottom", "reaction": "Sc_Hf(-1) + Y_Hf(-1) → Sc_Hf–Y_Hf(-2)", "binding_eV": {"HSE06": -0.14}}], "between_neutral_defects_in_HSE06": {"binding_eV": {"HSE06": 0.56}, "with_their_carriers_in_the_crystal": []}}, "stable_charges_in_HSE06": [2, 1, 0, -2], "charge_transition_levels": [{"transition": "(+2/+1)", "above_valence_band_eV": {"HSE06": 0.43, "PBE0": 0.81, "r2SCAN": -0.15, "r2SCAN_in_the_large_cell": -0.22}, "below_conduction_band_in_HSE06_eV": 5.16}, {"transition": "(+1/0)", "above_valence_band_eV": {"HSE06": 0.6, "PBE0": 0.98, "r2SCAN": -0.07, "r2SCAN_in_the_large_cell": -0.07}, "below_conduction_band_in_HSE06_eV": 4.98}, {"transition": "(0/-2)", "above_valence_band_eV": {"HSE06": 1.01, "PBE0": 1.39, "r2SCAN": 0.16, "r2SCAN_in_the_large_cell": 0.18}, "below_conduction_band_in_HSE06_eV": 4.57}], "levels_of_metastable_charges_between": [{"transition": "(0/-1)", "above_valence_band_eV": {"HSE06": 1.09, "r2SCAN": -0.01}, "below_conduction_band_in_HSE06_eV": 4.49}, {"transition": "(-1/-2)", "above_valence_band_eV": {"HSE06": 0.93, "r2SCAN": 0.33}, "below_conduction_band_in_HSE06_eV": 4.65}], "parts_alone": {"Sc_Hf": {"stable_charges_in_HSE06": [1, 0, -1], "charge_transition_levels": [{"transition": "(+1/0)", "above_valence_band_eV": {"HSE06": 0.5, "PBE0": 0.88, "r2SCAN": -0.13, "r2SCAN_in_the_large_cell": -0.12}, "below_conduction_band_in_HSE06_eV": 5.09}, {"transition": "(0/-1)", "above_valence_band_eV": {"HSE06": 0.72, "PBE0": 1.1, "r2SCAN": 0.09, "r2SCAN_in_the_large_cell": 0.09}, "below_conduction_band_in_HSE06_eV": 4.87}]}, "Y_Hf": {"stable_charges_in_HSE06": [1, 0, -1], "charge_transition_levels": [{"transition": "(+1/0)", "above_valence_band_eV": {"HSE06": 0.47, "PBE0": 0.84, "r2SCAN": -0.15, "r2SCAN_in_the_large_cell": -0.12}, "below_conduction_band_in_HSE06_eV": 5.11}, {"transition": "(0/-1)", "above_valence_band_eV": {"HSE06": 0.6, "PBE0": 0.98, "r2SCAN": 0.04, "r2SCAN_in_the_large_cell": 0.05}, "below_conduction_band_in_HSE06_eV": 4.98}]}}, "states": [{"method": "HSE06", "charge": 2, "stable_for_fermi_levels_eV": [0.0, 0.43], "net_spin_μB": 2, "structure": "One Sc lies on a 7-fold site of Hf, with 7 O at 2.04 to 2.31 Å. One Y lies on a 7-fold site of Hf, with 8 O at 2.16 to 3.07 Å. Those two atoms are 3.40 Å apart. Of the host's other atoms, these have drawn together: O–O from 2.72 to 1.46 Å. Of the host's other atoms, these have drawn apart: O–Hf from 2.14 to 3.19 Å. Its largest moments, in μB, are 0.82 on O, 0.68 on O and 0.26 on O.", "energy_eV": {"HSE06": 25460.416}, "of_which_Kumagai_Oba_correction_eV": -0.271, "nearest_atoms": ["Sc -1.28 1.12 -0.01", "Y 1.28 -1.12 0.01", "O -0.28 -0.10 -1.30", "O -2.71 0.30 1.30", "O 0.30 2.34 -0.71", "O -0.12 -0.02 1.38", "O 0.39 -2.92 -0.79", "O -2.52 2.74 -0.75", "O 3.09 -2.18 -0.82", "O -0.76 2.37 1.80", "O 2.44 0.35 -1.27", "O -2.92 0.14 -1.31", "O 2.03 -2.23 1.93", "O 2.60 0.27 1.37", "O -3.94 2.41 -0.81", "O 4.32 -2.71 1.80"], "next_state_found": {"method": "HSE06", "higher_by_eV": {"HSE06": 0.08}, "net_spin_μB": 2, "structure": "One Sc lies on a 7-fold site of Hf, with 7 O at 2.05 to 2.33 Å. One Y lies on a 7-fold site of Hf, with 7 O at 2.22 to 2.29 Å. Those two atoms are 3.37 Å apart. Of the host's other atoms, these have drawn together: O–O from 2.72 to 1.46 Å. Of the host's other atoms, these have drawn apart: O–Hf from 2.14 to 3.17 Å. Its largest moments, in μB, are 0.83 on O and 0.77 on O."}}, {"method": "HSE06", "charge": 1, "stable_for_fermi_levels_eV": [0.43, 0.6], "net_spin_μB": 1, "structure": "One Sc lies on a 7-fold site of Hf, with 7 O at 2.09 to 2.46 Å. One Y lies on a 7-fold site of Hf, with 7 O at 2.16 to 2.35 Å. Those two atoms are 3.41 Å apart. Of the host's other atoms, these have drawn together: O–O from 2.72 to 1.46 Å. Of the host's other atoms, these have drawn apart: O–Hf from 2.14 to 3.21 Å. Its largest moments, in μB, are 0.55 on O and 0.41 on O.", "energy_eV": {"HSE06": 25460.842}, "of_which_Kumagai_Oba_correction_eV": -0.201, "nearest_atoms": ["Sc -1.26 1.14 0.05", "Y 1.26 -1.14 -0.05", "O -0.31 -0.10 -1.33", "O -2.75 0.25 1.24", "O -0.13 -0.10 1.33", "O 0.32 2.31 -0.78", "O -0.78 2.29 1.80", "O 0.37 -2.94 -0.84", "O -2.53 2.72 -0.80", "O 3.07 -2.21 -0.89", "O 2.42 0.32 -1.33", "O 2.04 -2.26 1.86", "O 2.56 0.28 1.29", "O -2.97 0.10 -1.38", "O -3.94 2.38 -0.86", "O 4.26 -2.72 1.73"], "next_state_found": {"method": "HSE06", "higher_by_eV": {"HSE06": 0.13}, "net_spin_μB": 1, "structure": "One Sc lies on a 7-fold site of Hf, with 7 O at 2.09 to 2.49 Å. One Y lies on a 7-fold site of Hf, with 7 O at 2.20 to 2.30 Å. Those two atoms are 3.38 Å apart. Of the host's other atoms, these have drawn together: O–O from 2.72 to 1.46 Å. Of the host's other atoms, these have drawn apart: O–Hf from 2.14 to 3.19 Å. Its largest moments, in μB, are 0.76 on O."}}, {"method": "HSE06", "charge": 0, "stable_for_fermi_levels_eV": [0.6, 1.01], "net_spin_μB": 0, "structure": "One Sc lies on a 7-fold site of Hf, with 7 O at 2.09 to 2.47 Å. One Y lies on a 7-fold site of Hf, with 7 O at 2.16 to 2.34 Å. Those two atoms are 3.41 Å apart. Of the host's other atoms, these have drawn together: O–O from 2.72 to 1.46 Å. Of the host's other atoms, these have drawn apart: O–Hf from 2.14 to 3.20 Å.", "energy_eV": {"HSE06": 25461.447}, "of_which_Kumagai_Oba_correction_eV": 0, "nearest_atoms": ["Sc -1.26 1.15 0.03", "Y 1.26 -1.15 -0.03", "O -0.31 -0.10 -1.35", "O -0.15 -0.08 1.31", "O -2.77 0.25 1.21", "O 0.32 2.31 -0.79", "O -0.78 2.30 1.78", "O 0.37 -2.94 -0.85", "O -2.53 2.71 -0.83", "O 3.10 -2.19 -0.86", "O 1.88 -2.16 1.90", "O 2.43 0.32 -1.36", "O 2.58 0.29 1.27", "O -2.97 0.10 -1.41", "O -3.95 2.38 -0.89"], "next_state_found": {"method": "HSE06", "higher_by_eV": {"HSE06": 0.16}, "net_spin_μB": 0, "structure": "One Y lies on a 7-fold site of Hf, with 7 O at 2.20 to 2.39 Å. One Sc lies on a 7-fold site of Hf, with 7 O at 2.08 to 2.25 Å. Those two atoms are 3.47 Å apart. Of the host's other atoms, these have drawn together: O–O from 2.72 to 1.45 Å. Of the host's other atoms, these have drawn apart: O–Hf from 2.14 to 3.19 Å."}}, {"method": "HSE06", "charge": -1, "stable_for_fermi_levels_eV": null, "net_spin_μB": 1, "structure": "One Y lies on a 7-fold site of Hf, with 7 O at 2.15 to 2.43 Å. One Sc lies on a 7-fold site of Hf, with 7 O at 2.05 to 2.32 Å. Those two atoms are 3.89 Å apart. Its largest moments, in μB, are 0.56 on O and 0.40 on O.", "energy_eV": {"HSE06": 25462.536}, "of_which_Kumagai_Oba_correction_eV": 0.278}, {"method": "HSE06", "charge": -2, "stable_for_fermi_levels_eV": [1.01, 5.58], "net_spin_μB": 0, "structure": "One Sc lies on a 7-fold site of Hf, with 7 O at 2.08 to 2.32 Å. One Y lies on a 7-fold site of Hf, with 7 O at 2.15 to 2.36 Å. Those two atoms are 3.71 Å apart.", "energy_eV": {"HSE06": 25463.466}, "of_which_Kumagai_Oba_correction_eV": 0.68, "nearest_atoms": ["Sc -1.29 -1.33 -0.01", "Y 1.29 1.33 0.01", "O 0.37 -0.41 -0.85", "O -2.22 0.37 -0.75", "O -2.71 -2.33 1.27", "O -0.73 -0.28 1.81", "O -0.12 2.45 1.31", "O -0.22 -2.80 -1.30", "O -0.05 -2.70 1.27", "O 3.14 0.31 -0.81", "O 1.91 0.34 1.95", "O 2.45 2.80 -1.32", "O -2.91 -2.36 -1.30", "O 2.62 2.77 1.31", "O -0.32 2.45 -1.31"], "next_state_found": {"method": "HSE06", "higher_by_eV": {"HSE06": 0.02}, "net_spin_μB": 0, "structure": "One Y lies on a 7-fold site of Hf, with 7 O at 2.17 to 2.34 Å. One Sc lies on a 7-fold site of Hf, with 7 O at 2.06 to 2.40 Å. Those two atoms are 3.51 Å apart."}}, {"method": "HSE06", "charge": -3, "stable_for_fermi_levels_eV": null, "net_spin_μB": 1, "structure": "One Sc lies on a 7-fold site of Hf, with 7 O at 2.01 to 2.38 Å. One Y lies on a 7-fold site of Hf, with 7 O at 2.16 to 2.35 Å. Those two atoms are 3.75 Å apart. Its largest moments, in μB, are 0.35 on Zr.", "energy_eV": {"HSE06": 25469.284}, "of_which_Kumagai_Oba_correction_eV": 1.199}, {"method": "HSE06", "charge": -4, "stable_for_fermi_levels_eV": null, "net_spin_μB": 0, "structure": "One Sc lies on a 7-fold site of Hf, with 7 O at 2.00 to 2.37 Å. One Y lies on a 7-fold site of Hf, with 7 O at 2.18 to 2.38 Å. Those two atoms are 3.75 Å apart. Of the host's other atoms, these have drawn together: O–Hf from 3.28 to 2.36 Å.", "energy_eV": {"HSE06": 25474.772}, "of_which_Kumagai_Oba_correction_eV": 1.819}, {"method": "HSE06", "charge": -5, "stable_for_fermi_levels_eV": null, "net_spin_μB": 1, "structure": "One Sc lies on a 7-fold site of Hf, with 7 O at 2.02 to 2.37 Å. One Y lies on a 7-fold site of Hf, with 7 O at 2.19 to 2.39 Å. Those two atoms are 3.76 Å apart. Of the host's other atoms, these have drawn together: Zr–Zr from 3.76 to 3.06 Å and O–Hf from 3.28 to 2.35 Å. Its largest moments, in μB, are 0.35 on Zr and 0.25 on Zr.", "energy_eV": {"HSE06": 25480.528}, "of_which_Kumagai_Oba_correction_eV": 2.648}], "search": {"charges_tried": [-8, -7, -6, -5, -4, -3, -2, -1, 0, 1, 2], "r2SCAN_relaxations_in_the_small_cell": 616, "r2SCAN_relaxations_in_the_main_cell": 65, "HSE06_relaxations": 54}, "host_crystal": {"lattice": "relaxed in r²SCAN", "primitive_cell_Å": ["0.0000 5.0513 0.0000", "-0.0078 0.0000 5.0786", "5.2656 0.0000 -0.0080"], "atoms_Å": ["Hf 0.1747 1.1744 0.0010", "Zr 5.1052 3.8692 2.5347", "Zr 2.4724 1.1821 2.5387", "Hf 2.8075 3.8769 -0.0031", "O 0.6838 2.1651 1.8207", "O 4.5383 2.8609 4.3656", "O 1.9054 2.1904 4.3696", "O 3.3166 2.8862 1.8166", "O 1.2180 4.8622 3.8199", "O 4.0558 0.1906 1.2611", "O 1.4230 4.8608 1.2651", "O 3.8508 0.1891 3.8159"], "static_permittivity_in_r2SCAN_xx_yy_zz": [20.5, 25.8, 24.5], "supercells": {"small": {"atoms": 96, "nearest_image_Å": 10.5}, "main": {"atoms": 144, "nearest_image_Å": 12.5, "matrix": [[-2, 1, -1], [1, -2, -1], [-1, -2, 1]], "k_point": [0.188, 0.187, -0.25]}, "large": {"atoms": 312, "nearest_image_Å": 16}}}, "notes_on_the_results": {"notes_with_values_in_HSE06_unless_they_name_another_method": ["Sc_Hf–Y_Hf(+2) has more bonds between the host's anions than at -2, so its further holes may be held by the rearranged host as much as by the defect.", "Sc_Hf–Y_Hf(+1) has more bonds between the host's anions than at -2, so its further holes may be held by the rearranged host as much as by the defect.", "Sc_Hf–Y_Hf(+2) has a state in which atoms of the host have joined or left their sites to take the further holes, which isn't counted. It would lie under the less positive charges for a Fermi level below 1.03 eV. The state that is given lies 1.07 eV above it.", "As the cell gives it, Sc_Hf would also take the charge -5 within 0.5 eV of the conduction band. That isn't counted, as those electrons may be the host's own, and so may those of any level as near to that band.", "Sc_Hf(+1) has a state in which atoms of the host have joined or left their sites to take the further holes, which isn't counted. It would lie under the less positive charges for a Fermi level below 1.05 eV. The state that is given lies 0.88 eV above it.", "Sc_Hf(+2) has a state in which atoms of the host have joined or left their sites to take the further holes, which isn't counted. It would lie under the less positive charges for a Fermi level below 0.81 eV.", "As the cell gives it, Y_Hf would also take the charge -5 within 0.5 eV of the conduction band. That isn't counted, as those electrons may be the host's own, and so may those of any level as near to that band.", "Y_Hf(+1) has a state in which atoms of the host have joined or left their sites to take the further holes, which isn't counted. It would lie under the less positive charges for a Fermi level below 0.85 eV. The state that is given lies 0.62 eV above it.", "Y_Hf(+2) has a state in which atoms of the host have joined or left their sites to take the further holes, which isn't counted. It would lie under the less positive charges for a Fermi level below 0.67 eV.", "In HSE06 the host traps a hole by itself, 0.34 eV from the band's edge, so a further one that a defect holds no more than 0.05 eV deeper isn't counted."]}, "run_times": ["search of many r²SCAN relaxations, four at a time, in the small cell, 13 runs (96 atoms): 1,159 to 3,776 s each on 16 vCPUs (AMD EPYC, Intel Xeon).", "r²SCAN relaxation, in the main cell, 66 runs: 56 to 552 s each on 8 vCPUs (AMD EPYC, Intel Xeon).", "HSE06 band edges, in the primitive cell (12 atoms): 27 s on 32 vCPUs (AMD EPYC).", "r²SCAN band edges, in the primitive cell, 2 runs (12 atoms): 9 to 48 s each on 32 vCPUs (AMD EPYC).", "HSE06 relaxation, in the main cell, 55 runs: 7 to 33 s each on one H100.", "r²SCAN relaxation, in the large cell: 78 s on 32 vCPUs (AMD EPYC).", "r²SCAN relaxation, in the large cell, 6 runs: 7 to 16 s each on one H100.", "PBE0 relaxation, in the main cell, 7 runs: 6 to 12 s each on one H100.", "PBE0 band edges, in the primitive cell (12 atoms): 24 s on 32 vCPUs (AMD EPYC)."]}